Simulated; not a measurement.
{"formula": "SrGaSbO", "space_group": "P6_3mc", "property": "large polarons", "method": {"name": "r²SCAN, by Fröhlich's model and Feynman's solution of it, from the band masses, the Born charges and the vibrations at Γ", "program": "dft", "known_error": "In our tests on six simple semiconductors and halides, the electrons' coupling lay within 20% of the value that follows from measurements in five (listed by Devreese, arXiv:cond-mat/0004497) and was half of it in CuCl (whose measured phonon we took from memory), and holes, edges of d or f bands and compounds of Pb, Bi or Po weren't tested."}, "notes": ["Spin–orbit coupling is left out. Where an edge is made of the levels of Sb, other than s levels, it can change that carrier's mass severalfold, and the other values change with the mass.", "Masses are in electron masses, at the polar phonons' energy from each band edge, and α is the Fröhlich coupling. The model leaves out short-range forces, which can trap a carrier whatever its α.", "The remaining notes are on the crystal's structure and ground state.", "The gap in r²SCAN is typically 20 to 30% too narrow, by our tests.", "With spin–orbit coupling a gap in r²SCAN is usually too narrow, so it needn't be nearer the real one than the gap without."], "caution": "Some of these results are doubtful; see the notes after them.", "values": {"electron_frohlich_coupling": 0.788, "electron_polaron_binding_meV": 26, "electron_polaron_mass_m_e": 0.33, "hole_frohlich_coupling": 0.791, "hole_polaron_binding_meV": 26, "hole_polaron_mass_m_e": 0.52, "mean_longitudinal_polar_phonon_meV": 33}, "structure": {"cell": {"a": 4.216, "c": 12.336}, "sites": [["Sr", "2b", "1/3", "2/3", 0], ["Ga", "2a", 0, 0, 0.2012], ["Sb", "2b", "1/3", "2/3", 0.2857], ["O", "2a", 0, 0, 0.0501]], "relaxed_in": "r²SCAN", "starting_structure": "a guess, made by putting other elements into another crystal's structure, and relaxing or resizing it with learned potentials"}, "ground_state": {"method": "r²SCAN", "program": "dft", "energy_above_hull_meV_per_atom": 7, "magnetic_order": "none"}, "notes_on_the_results": {"notes": ["ε∞ is 8.09 and ε₀ is 13.3, and 1/ε∞ − 1/ε₀, as a mean over directions, is 0.0517. The longitudinal polar modes that screen most lie between 17 and 73 meV. One mean stands for them only roughly.", "Electrons, at M: the conductivity mass is 0.27, and α uses ⟨√m⟩² = 0.45. Summed over the polar modes, α is 0.79, and with a mean phonon of 33 meV the length √(ħ/2mω) is 16.1 Å. The polaron is bound by 26.2 meV, and its mass is 0.33. With the band's anisotropy, the coupling adds to the polaron's mass, to first order, as α = 1.17 would in a round band. By direction and band, the masses run from about 0.10 to 2.2 or more, so one mass stands for them only roughly.", "Holes, at Γ: the conductivity mass is 0.44, and α uses ⟨√m⟩² = 0.44, over 2 bands. Summed over the polar modes, α is 0.79, and with a mean phonon of 33 meV the length √(ħ/2mω) is 16.3 Å. The polaron is bound by 26.4 meV, and its mass is 0.52. With the band's anisotropy, the coupling adds to the polaron's mass, to first order, as α = 0.94 would in a round band. By direction and band, the masses run from about 0.074 to 3.4 or more, so one mass stands for them only roughly.", "Each band within 0.12 eV of an edge is calculated out to 0.4 Å⁻¹ from it, and interpolated smoothly between the calculated directions. The conductivity mass is from the carriers' mean squared speed in those bands, by Boltzmann's weights. Their kT is set to two fifths of the phonons' energy, so that a parabolic band's current would be carried at that energy.", "For the coupling and the range of masses, a band is taken as a parabola in each direction, which understates α and the polaron's mass where it flattens further out. Where it doesn't reach the phonons' energy, the parabola is fitted where it comes nearest to that, and is rough. In the coupling, a split-off band counts by its Boltzmann factor at 300 K, or is left out if it's over 0.04 eV away and flat in some direction. A polaron's mass is the conductivity mass times the factor that Feynman's whole solution gives for the ellipsoid that best fits its band.", "With so narrow a calculated gap, ε∞ and a light band's mass can be far off, and the polarons' values with them.", "The remaining notes are on the crystal's structure and ground state.", "The crystal lies 7 meV per atom above another structure of this formula, one from our own calculations in space group R3m."]}, "run_times": {"this_property": ["r²SCAN DFPT Γ-point phonons, permittivity and Born charges with their ground state (8 atoms, 147 k-points, 720-point k-mesh for the density and further k-points of its own for the field's response): 2.0 min on 16 vCPUs (Intel Xeon).", "r²SCAN single point with band energies, 2 runs (8 atoms, 72 k-points): 11 s (bands at 49 k-points) and 12 s (bands at 42 k-points) on 4 vCPUs (AMD EPYC).", "r²SCAN single point with band energies (8 atoms, 72 k-points, bands at 169 k-points): 21 s on 4 vCPUs (Intel Xeon).", "Together these used 35 vCPU-minutes."]}}